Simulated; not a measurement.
{"formula": "Sc2NiGa5", "space_group": "I4/mmm", "property": "plasma frequency and Fermi velocity", "method": {"name": "r²SCAN", "program": "The DFT code and BoltzTraP2 26.3.1", "known_error": "In our tests on 28 metals, its plasma frequencies missed the measured ones by 13% in the median and were mostly too high, most of all in the magnets Fe and FeSn, at 1.7 and 2.6 times the measured."}, "notes": ["BoltzTraP2 interpolated the bands from 1305 irreducible k-points. The sums over the Fermi surface are at 300 K, without spin–orbit coupling. The plasma frequency is Drude's, unscreened. All electrons are taken to have one mean free path λ, which isn't calculated. Correlations that make electrons heavier are left out.", "These are the figures of the magnetic order that is given, and can change much with that order."], "caution": "The crystal's structure or ground state is in some doubt; see the notes after the results.", "structure": {"cell": {"a": 5.648, "c": 8.005}, "sites": [["Sc", "4c", 0, 0.5, 0], ["Ni", "2a", 0, 0, 0], ["Ga", "2b", 0, 0, 0.5], ["Ga", "8f", 0.25, 0.25, 0.25]], "relaxed_in": "r²SCAN", "starting_structure": "a calculated one from the Alexandria database"}, "values": {"plasma_frequency_eV": 4.08, "rms_fermi_velocity_1e5_m_per_s": 5.44, "resistivity_times_mean_free_path_1e-16_ohm_m2": 17.5, "lowest_plasma_frequency_eV": 3.44, "highest_plasma_frequency_eV": 4.36, "resistivity_times_mean_free_path_along_best_axis_1e-16_ohm_m2": 15.1, "resistivity_times_mean_free_path_along_worst_axis_1e-16_ohm_m2": 25.7}, "ground_state": {"method": "r²SCAN", "program": "dft", "energy_above_hull_meV_per_atom": 113, "magnetic_order": "antiferromagnetic", "kind_of_order_is_decided_in_this_method": false}, "notes_on_the_results": {"notes": ["The plasma frequency is 4.36 eV in the ab plane and 3.44 along c, with a root mean square of 4.08. On their own k-mesh, these sums have 0.34 states per eV and atom at the Fermi level.", "The resistivity times λ is 15.1 × 10⁻¹⁶ Ω m² in the ab plane and 25.7 along c, with a harmonic mean of 17.5.", "The remaining notes are on the crystal's structure and ground state.", "The magnetic order is undecided, since the lowest states are too close to rank with confidence. Only some starts reach its moments, and DFT often gives such a metal moments that the real one lacks, so this one's may not be real."]}, "run_times": {"this_property": ["r²SCAN single point with band energies, 10 runs (16 atoms, 392 k-points, spin-polarised): from 13 s (bands at 39 k-points) to 2.2 min (bands at 320 k-points) on 16 vCPUs, summing to 12 min.", "BoltzTraP2, band interpolation and Boltzmann transport, 5 runs (16 atoms): from 5 s (16 bands, 39 irreducible k-points) to 17 s (18 bands, 1,305 irreducible k-points) on 4 vCPUs (Intel Xeon), summing to 43 s.", "Together these used 3.1 vCPU-hours."]}}